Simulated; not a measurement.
{"formula": "CdTh(PO4)2", "space_group": "P-1", "property": "electric field gradients and quadrupole couplings", "method": {"name": "r²SCAN", "program": "dft", "known_error": "In our tests on 74 crystals, 83 quadrupole couplings of various elements lay typically 10% from the measured ones, and within 25% four times in five, though small ones can be far off."}, "notes": ["The gradients are for atoms at rest. Vzz is the tensor's principal value of largest size. A coupling is the size of eQVzz/h, for the isotope's tabulated quadrupole moment Q (Stone, IAEA, INDC(NDS)-0833, 2021). A site's number counts its element's sites in the structure's order.", "Spin–orbit coupling is left out, which can move the gradients at and beside Th. In our tests it moved some heavy elements' by next to nothing, and Bi's in Bi₂Se₃ by over half.", "We haven't compared a gradient at Th with measurement, so the known error doesn't cover it.", "The remaining notes are on the crystal's structure and ground state.", "The gap in r²SCAN is typically 20 to 30% too narrow, by our tests."], "caution": "Some of these results are doubtful; see the notes after them.", "structure": {"cell": {"a": 6.392, "b": 6.603, "c": 6.961, "alpha": 88.61, "beta": 86.3, "gamma": 75.59}, "sites": [["Cd", "2i", 0.0934, 0.2147, 0.1594], ["Th", "2i", 0.3797, 0.2757, 0.6763], ["P", "2i", 0.1212, 0.697, 0.3398], ["P", "2i", 0.3884, 0.8075, 0.8308], ["O", "2i", 0.0145, 0.5984, 0.1856], ["O", "2i", 0.0638, 0.2319, 0.5047], ["O", "2i", 0.2152, 0.0092, 0.8828], ["O", "2i", 0.2283, 0.8705, 0.2654], ["O", "2i", 0.2745, 0.6332, 0.8032], ["O", "2i", 0.3183, 0.5363, 0.4161], ["O", "2i", 0.4328, 0.2596, 0.027], ["O", "2i", 0.4943, 0.8739, 0.64]], "relaxed_in": "r²SCAN", "starting_structure": "a guess, made by putting other elements into another crystal's structure, and relaxing or resizing it with learned potentials"}, "values": {"sites": {"Cd": {"Vzz_1e21_V_per_m2": -6.82, "asymmetry": 0.85}, "Th": {"Vzz_1e21_V_per_m2": -12.5, "asymmetry": 0.83, "isotope": "229Th", "quadrupole_coupling_size_MHz": 943, "highest_NQR_line_MHz": 257}, "P1": {"Vzz_1e21_V_per_m2": -1.58, "asymmetry": 0.78}, "P2": {"Vzz_1e21_V_per_m2": 1.64, "asymmetry": 0.04}, "O1": {"Vzz_1e21_V_per_m2": 7.48, "asymmetry": 0.31, "Vzz_axis": "towards a neighbouring P", "isotope": "17O", "quadrupole_coupling_size_MHz": 4.63, "highest_NQR_line_MHz": 1.36}, "O2": {"Vzz_1e21_V_per_m2": 7.82, "asymmetry": 0.5, "Vzz_axis": "towards a neighbouring P", "isotope": "17O", "quadrupole_coupling_size_MHz": 4.84, "highest_NQR_line_MHz": 1.39}, "O3": {"Vzz_1e21_V_per_m2": 8.06, "asymmetry": 0.27, "Vzz_axis": "towards a neighbouring P", "isotope": "17O", "quadrupole_coupling_size_MHz": 4.99, "highest_NQR_line_MHz": 1.47}, "O4": {"Vzz_1e21_V_per_m2": 8.24, "asymmetry": 0.46, "Vzz_axis": "towards a neighbouring P", "isotope": "17O", "quadrupole_coupling_size_MHz": 5.1, "highest_NQR_line_MHz": 1.47}, "O5": {"Vzz_1e21_V_per_m2": 8.06, "asymmetry": 0.69, "Vzz_axis": "towards a neighbouring P", "isotope": "17O", "quadrupole_coupling_size_MHz": 4.99, "highest_NQR_line_MHz": 1.39}, "O6": {"Vzz_1e21_V_per_m2": 7.72, "asymmetry": 0.46, "Vzz_axis": "towards a neighbouring P", "isotope": "17O", "quadrupole_coupling_size_MHz": 4.78, "highest_NQR_line_MHz": 1.38}, "O7": {"Vzz_1e21_V_per_m2": 8.75, "asymmetry": 0.5, "Vzz_axis": "towards a neighbouring P", "isotope": "17O", "quadrupole_coupling_size_MHz": 5.42, "highest_NQR_line_MHz": 1.56}, "O8": {"Vzz_1e21_V_per_m2": 7.75, "asymmetry": 0.45, "Vzz_axis": "towards a neighbouring P", "isotope": "17O", "quadrupole_coupling_size_MHz": 4.8, "highest_NQR_line_MHz": 1.39}}}, "ground_state": {"method": "r²SCAN", "program": "dft", "energy_above_hull_meV_per_atom": 0, "magnetic_order": "none"}, "notes_on_the_results": {"notes": ["By Löwdin's projections, O4's p orbital along the axis of Vzz holds 1.57 electrons, and the two across it 1.76 each on average; O5's p orbital along the axis of Vzz holds 1.55 electrons, and the two across it 1.77 each on average; O7's p orbital along the axis of Vzz holds 1.55 electrons, and the two across it 1.78 each on average. These counts move charge from anions to cations, so they compare only between sites with like neighbours, and to about 0.03 electron. In our tests such counts followed large changes of a gradient, but not always those of about 10%.", "Where the asymmetry is near 1, Vzz's sign and axis say little."]}, "run_times": {"this_property": ["r²SCAN single point with electric field gradients (24 atoms, 144 k-points): 22 s on 16 vCPUs (Intel Xeon).", "r²SCAN single point (24 atoms, 144 k-points): 30 s on 16 vCPUs (Intel Xeon).", "Together these used 14 vCPU-minutes."]}}